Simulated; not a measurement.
{"formula": "C16H8N4", "space_group": "P2_1/c", "property": "electric field gradients and quadrupole couplings", "method": {"name": "r²SCAN+rVV10", "program": "dft", "known_error": "In our tests on 74 crystals, 83 quadrupole couplings of various elements lay typically 10% from the measured ones, and within 25% four times in five, though small ones can be far off."}, "notes": ["The gradients are for atoms at rest. Vzz is the tensor's principal value of largest size. A coupling is the size of eQVzz/h, for the isotope's tabulated quadrupole moment Q (Stone, IAEA, INDC(NDS)-0833, 2021). A site's number counts its element's sites in the structure's order.", "Our tests had no ²H, and no ¹⁴N in a molecule. Where water or a CH₃, NH₃ or NH₄ group turns, a measured coupling is an average, and can be far smaller."], "caution": "Some of these results are doubtful; see the notes after them.", "structure": {"cell": {"a": 4.571, "b": 14.278, "c": 8.563, "beta": 88.64}, "sites": [["C", "4e", 0.0198, 0.2279, 0.2703], ["C", "4e", 0.0456, 0.0565, 0.2629], ["C", "4e", 0.1399, 0.1446, 0.3271], ["C", "4e", 0.1674, 0.5569, 0.3528], ["C", "4e", 0.186, 0.7257, 0.3442], ["C", "4e", 0.2803, 0.6402, 0.406], ["C", "4e", 0.3512, 0.5188, 0.9158], ["C", "4e", 0.4427, 0.0693, 0.4809], ["H", "4e", 0.0937, 0.2062, 0.8182], ["H", "4e", 0.2358, 0.0101, 0.8991], ["H", "4e", 0.2776, 0.7099, 0.8876], ["H", "4e", 0.4422, 0.6408, 0.4966], ["N", "4e", 0.1566, 0.5291, 0.8097], ["N", "4e", 0.3463, 0.1509, 0.4421]], "relaxed_in": "r²SCAN+rVV10", "starting_structure": "a measured one from the Crystallography Open Database"}, "values": {"sites": {"C1": {"Vzz_1e21_V_per_m2": 3.04, "asymmetry": 0.29}, "C2": {"Vzz_1e21_V_per_m2": -2.35, "asymmetry": 0.83}, "C3": {"Vzz_1e21_V_per_m2": -2.42, "asymmetry": 0.84}, "C4": {"Vzz_1e21_V_per_m2": 2.72, "asymmetry": 0.34}, "C5": {"Vzz_1e21_V_per_m2": 3.55, "asymmetry": 0.13}, "C6": {"Vzz_1e21_V_per_m2": 3.29, "asymmetry": 0.08}, "C7": {"Vzz_1e21_V_per_m2": 2.79, "asymmetry": 0.3}, "C8": {"Vzz_1e21_V_per_m2": 2.75, "asymmetry": 0.31}, "H1": {"Vzz_1e21_V_per_m2": 2.89, "asymmetry": 0.04, "isotope": "2H", "quadrupole_coupling_size_MHz": 0.199, "highest_NQR_line_MHz": 0.152}, "H2": {"Vzz_1e21_V_per_m2": 2.89, "asymmetry": 0.06, "isotope": "2H", "quadrupole_coupling_size_MHz": 0.2, "highest_NQR_line_MHz": 0.153}, "H3": {"Vzz_1e21_V_per_m2": 2.94, "asymmetry": 0.03, "isotope": "2H", "quadrupole_coupling_size_MHz": 0.203, "highest_NQR_line_MHz": 0.154}, "H4": {"Vzz_1e21_V_per_m2": 2.89, "asymmetry": 0.05, "isotope": "2H", "quadrupole_coupling_size_MHz": 0.2, "highest_NQR_line_MHz": 0.152}, "N1": {"Vzz_1e21_V_per_m2": -9.66, "asymmetry": 0.32, "Vzz_axis": "at 49° to its shortest bond (to C)", "isotope": "14N", "quadrupole_coupling_size_MHz": 4.77, "highest_NQR_line_MHz": 3.96}, "N2": {"Vzz_1e21_V_per_m2": -9.81, "asymmetry": 0.35, "Vzz_axis": "at 49° to its shortest bond (to C)", "isotope": "14N", "quadrupole_coupling_size_MHz": 4.85, "highest_NQR_line_MHz": 4.06}}}, "ground_state": {"method": "r²SCAN+rVV10", "program": "dft", "energy_above_hull_meV_per_atom": 304, "magnetic_order": "none"}, "notes_on_the_results": {"notes": ["By Löwdin's projections, N1's p orbital along the axis of Vzz holds 1.60 electrons, and the two across it 1.13 each on average; N2's p orbital along the axis of Vzz holds 1.60 electrons, and the two across it 1.12 each on average. These counts move charge from anions to cations, so they compare only between sites with like neighbours, and to about 0.03 electron. In our tests such counts followed large changes of a gradient, but not always those of about 10%.", "Where the asymmetry is near 1, Vzz's sign and axis say little.", "The remaining notes are on the crystal's structure and ground state.", "Its volume ends 6% smaller than in the measured structure from which it began. The calculation leaves out thermal and zero-point expansion.", "In our tests on crystals of molecules, so narrow a gap in r²SCAN+rVV10 was typically 25 to 40% narrower than HSE06's, which may itself be too narrow."]}, "run_times": {"this_property": ["r²SCAN+rVV10 single point with electric field gradients (56 atoms, 72 k-points): 29 s on 16 vCPUs (Intel Xeon).", "r²SCAN+rVV10 single point (56 atoms, 72 k-points): 39 s on 16 vCPUs (Intel Xeon).", "Together these used 18 vCPU-minutes."]}}